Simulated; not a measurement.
{"fragment": "Ru", "formula": "Ru", "covered_by": "O*, 12 in the cell, or 11.8 a nm²", "face": "Ru(0001)", "about": "Part of a network of reactions for the thermal atomic layer deposition of Ru on itself. The slab was cut from the crystal at rev-vdW-DF2's lattice (a = 2.711, c = 4.276 Å), and is 6.4 Å thick, with its lowest 50% of atoms held. In rev-vdW-DF2's tests of this slab with Cl, CO and an adatom, a finer k-mesh than the energies' moved an energy of adsorption by up to 0.01 eV (0.5%), a wider cell (where the site was the same) by 0.01 eV (0.6%), and more held layers by 0.07 eV (3.3%), where the percentages are of those energies' mean size.", "method": "Plane-wave PAW DFT in our DFT code. rev-vdW-DF2 made the structures and vibrations, from starts that learned potentials proposed, and r²SCAN+rVV10, optB88-vdW and RPBE are single points on those structures. optB88-vdW is close kin to rev-vdW-DF2, so their agreement shows little. RPBE has no dispersion, so it binds large fragments too weakly, to the slab and to each other. A star marks what is adsorbed. Energies are electronic, with no zero-point energy unless they say so. PET-MAD ran with D3 dispersion. The slab is Ru64, with its lowest 32 atoms held, in a cell of 1.02 nm² by 22.5 Å, with a dipole correction. Its k-mesh is 2×2 shifted for structures and 3×3 shifted for energies, which are extrapolated from a Gaussian smearing of 0.2 eV. Each energy had a search for lower electronic states. rev-vdW-DF2's also tested for a magnet, and the other methods have spin only where it found one. In a bond or a structure the slab's atoms are marked (s) and the layer's (l), and z is from the slab's highest atom under the layer alone. Atoms count as bonded within 1.22 times the sum of their covalent radii plus 0.1 Å, and hollows of different stacking aren't told apart. Wavenumbers are with the slab held still, so by the reduced mass the stretch of a bond to one of its atoms is too low, by up to about half where that atom is much the lighter. The layer is held still too, so the stretch of a heavy atom's bond to one of its light atoms can be several times too low. The layer's copies are spectators, and whatever the equation names is added to them. Every structure has that same count, which stay whole on the slab but are arranged anew, and its energy is taken against the layer alone, as its own search arranged it, which needn't be the lowest way. What is added can squeeze the spectators into the rest of a small cell, which can cost more than on a wide face at this coverage. Only a metal atom that is added, bare or in a complex, may bond to spectators, and not if one of its ligands is their like. Any other bond to one counts as another species, and so as another step. Whether such a layer would form, or last at a process's temperature, isn't tested here.", "the_layer_alone_in_rev-vdW-DF2": {"copies_by_their_bonds": {"O to 3 Ru": 12}}, "known_errors": ["Against 9 binding energies of H, O and small molecules on Ru, Rh and Ir, derived from measurements, the mean absolute error was 0.33 eV (29% of the mean size) in rev-vdW-DF2, 0.49 (43%) in r²SCAN+rVV10, 0.33 (29%) in optB88-vdW and 0.29 (25%) in RPBE. In rev-vdW-DF2, all of them were too strong. RPBE's error is mostly that of NH₃ and two alkanes, which it binds too weakly or not at all. In rev-vdW-DF2, 7 differences between them of over 0.2 eV (0.61 on average) were 25% off, and 100% had the right sign. So rev-vdW-DF2 missed our pass mark (0.2 eV and 25%, with differences under 50% off and 85% right in sign). Trends between faces are barely tested. No measured case had a halogen, a precursor or a large ligand, or was on Mo or a compound.", "That check is of clean faces. Among spectators only two values were checked, water's binding among O on Ru and CO's barrier to burning among O on Rh (with 0.44 of a layer, against the measured 0.5), and the mean absolute error was 0.18 eV (20% of the mean size) in rev-vdW-DF2, 0.33 (37%) in r²SCAN+rVV10, 0.18 (21%) in optB88-vdW and 0.27 (30%) in RPBE. These are too few for a pass.", "A lower arrangement may exist. A fragment that is no step's reactant has seldom had such a start.", "Of 161 random states and tops on covered faces, a search twice as long from another seed found one lower by over 0.1 eV for 29 (18%), by 1.12 eV at most, and only a higher one for 25. It found one for 1 of the 2 that had none.", "In 14 random cases with no spin in the narrower cells, VASP's r²SCAN+rVV10 gave the saddles' heights over their two ends within 0.008 eV of this program's on average (1.0% of their mean size), and 0.04 eV at worst."], "search": "The learned potential PET-MAD relaxed 72 starts, and then 48 changes to the lowest. Another learned potential relaxed the lowest again. DFT relaxed 4 of the proposed structures.", "reaction": "Ru(solid) → Ru*", "its_energy_eV": {"covered": {"rev-vdW-DF2": 2.04, "r²SCAN+rVV10": 2.03, "optB88-vdW": 1.93, "RPBE": 1.88, "range": "0.16 eV, 8% of their mean size (0.11 eV without RPBE)", "signs": "agree"}, "clean": {"rev-vdW-DF2": 1.34, "r²SCAN+rVV10": 1.37, "optB88-vdW": 1.26, "RPBE": 1.24}}, "rise_from_the_clean_face_eV": {"rev-vdW-DF2": 0.7, "r²SCAN+rVV10": 0.66, "optB88-vdW": 0.68, "RPBE": 0.64, "range": "0.06 eV, 9% of their mean size (0.04 eV without RPBE)", "signs": "agree"}, "in_rev-vdW-DF2": {"bonded": "Ru to 3 Ru; Ru to a spectator's O (×2)", "bonded_on_the_clean_face": "Ru to 3 Ru", "bonds_to_the_slab_Å": {"Ru1–Ru(s)": [2.43, 2.49, 2.5]}, "bader_charge_e": 0.77, "work_function_eV": {"the_layer_alone": 6.48, "with_it": 5.96}, "moment_of_the_cell_μB": 0.63, "wavenumbers_cm-1": "131 200 264", "to_the_nearest_spectators_Å": ["Ru1–O(l) 1.94", "Ru1–O(l) 1.96", "Ru1–O(l) 2.93"], "structure_Å": "Ru1 0.00 0.00 1.78; Ru(s) -1.58 -0.64 -0.04; Ru(s) 1.32 -0.69 -0.13; Ru(s) -0.17 1.76 0.01; O(l) -0.95 -1.69 1.60; O(l) 1.08 1.63 1.62; O(l) 2.54 -1.39 1.34"}, "run_times": ["a search for a fragment's layers with the learned potential PET-MAD (82 atoms): 707 s on 16 vCPUs (AMD EPYC).", "anneals by molecular dynamics, and relaxations with a learned potential, and not DFT (76 atoms): 113 s on one shared H100.", "relaxations with a learned potential, and not DFT, 2 runs (76 to 77 atoms): 1 s each on one shared H100.", "rev-vdW-DF2 relaxation of a slab in our DFT code, 8 runs (76 to 77 atoms): 34 to 289 s each on 16 vCPUs (AMD EPYC, Intel Xeon).", "rev-vdW-DF2 single point on a slab in our DFT code, with a search for lower electronic states, 3 runs (76 to 77 atoms): 17 to 289 s each on 16 vCPUs (AMD EPYC).", "a search for a fragment's poses with the learned potential PET-MAD (65 atoms): 34 s on 16 vCPUs (AMD EPYC).", "a search for a fragment's poses among spectators with the learned potential PET-MAD (77 atoms): 283 s on 16 vCPUs (Intel Xeon).", "r²SCAN+rVV10 single point on a slab in our DFT code, with a search for lower electronic states, 2 runs (76 to 77 atoms): 132 to 387 s each on 16 vCPUs (AMD EPYC).", "optB88-vdW single point on a slab in our DFT code, with a search for lower electronic states, 2 runs (76 to 77 atoms): 44 to 288 s each on 16 vCPUs (AMD EPYC).", "RPBE single point on a slab in our DFT code, with a search for lower electronic states, 2 runs (76 to 77 atoms): 33 to 169 s each on 16 vCPUs (AMD EPYC).", "rev-vdW-DF2 force constants of an adsorbate by finite differences in our DFT code (77 atoms): 586 s on 16 vCPUs (Intel Xeon)."]}